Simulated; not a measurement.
{"formula": "Sc4SiPTe2", "space_group": "P2/m", "property": "electric field gradients and quadrupole couplings", "method": {"name": "r²SCAN", "program": "dft", "known_error": "In our tests on 74 crystals, 83 quadrupole couplings of various elements lay typically 10% from the measured ones, and within 25% four times in five, though small ones can be far off."}, "notes": ["The gradients are for atoms at rest. Vzz is the tensor's principal value of largest size. A coupling is the size of eQVzz/h, for the isotope's tabulated quadrupole moment Q (Stone, IAEA, INDC(NDS)-0833, 2021). A site's number counts its element's sites in the structure's order.", "Spin–orbit coupling is left out, which can move the gradients at and beside Te. In our tests it moved some heavy elements' by next to nothing, and Bi's in Bi₂Se₃ by over half."], "caution": "Some of these results are doubtful; see the notes after them.", "structure": {"cell": {"a": 6.852, "b": 3.949, "c": 7.032, "beta": 108.86}, "sites": [["Sc", "2m", 0.2639, 0, 0.79], ["Sc", "2n", 0.2387, 0.5, 0.2137], ["Si", "1a", 0, 0, 0], ["P", "1e", 0.5, 0.5, 0], ["Te", "1f", 0, 0.5, 0.5], ["Te", "1g", 0.5, 0, 0.5]], "relaxed_in": "r²SCAN", "starting_structure": "a calculated one from the Alexandria database"}, "values": {"sites": {"Sc1": {"Vzz_1e21_V_per_m2": -0.84, "asymmetry": 0.19, "Vzz_axis": "towards a neighbouring Si", "isotope": "45Sc", "quadrupole_coupling_size_MHz": 4.48, "highest_NQR_line_MHz": 0.956}, "Sc2": {"Vzz_1e21_V_per_m2": 0.8, "asymmetry": 0.38, "Vzz_axis": "along its bonds to P and Te", "isotope": "45Sc", "quadrupole_coupling_size_MHz": 4.26, "highest_NQR_line_MHz": 0.899}, "Si": {"Vzz_1e21_V_per_m2": -0.26, "asymmetry": 0.77}, "P": {"Vzz_1e21_V_per_m2": -0.09, "asymmetry": 0.46}, "Te1": {"Vzz_1e21_V_per_m2": 4.12, "asymmetry": 0.18}, "Te2": {"Vzz_1e21_V_per_m2": 4.42, "asymmetry": 0.07}}}, "ground_state": {"method": "r²SCAN", "program": "dft", "energy_above_hull_meV_per_atom": 31, "magnetic_order": "none"}, "notes_on_the_results": {"notes": ["At Si, P, Te1 and Te2, a coarser mesh of k-points may change the gradient by up to a quarter, or by 0.04 × 10²¹ V/m² where it is small."]}, "run_times": {"this_property": ["r²SCAN single point with electric field gradients, 2 runs (8 atoms): 16 s (2,200 k-points) and 16 s (1,008 k-points) on 16 vCPUs (AMD EPYC)."]}}